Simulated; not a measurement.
{"formula": "Ba2EuTaO6", "space_group": "R-3", "property": "magnetic ground state among collinear orders", "method": {"name": "r²SCAN", "program": "dft", "known_error": "On compounds whose moments are Eu's in our tests, it told rightly whether a magnet has a net moment or is an antiferromagnet in 40 of 65, gave a net moment to 25 of the 51 antiferromagnets, and gave moments to all 6 that have no magnetic order. Its competing phases and elements may have used one too. Put on one zero, their energies agreed within 0.13 meV per atom in nine of ten, but about one magnetic run in fifty ended in another state."}, "notes": ["The moments are spins alone, and a site's is that within a sphere whose radius is about 0.4 of its atom's shortest bond.", "The values with spin–orbit coupling rest on a further run, with no atom moved and the spins started along c. All the others leave it out.", "r²SCAN puts Eu's filled 4f levels too high, which narrows the gap of a compound of divalent Eu or closes it, and its volume can be 5% too small. It also binds trivalent Eu too weakly, by about 0.6 eV for each Eu atom beyond its usual error, in our test against measurement.", "Beside the open 4f shell of trivalent Ce, Eu or Yb, the gap in r²SCAN usually opens at the 4f levels, and was 4 to 8 times too narrow in our tests on five oxides."], "caution": "Some of these results are doubtful; see the notes after them.", "structure": {"cell": {"a": 6.053, "c": 14.617}, "sites": [["Ba", "6c", 0, 0, 0.2511], ["Eu", "3a", 0, 0, 0], ["Ta", "3b", 0, 0, 0.5], ["O", "18f", 0.0257, 0.4693, 0.2453]], "relaxed_in": "r²SCAN", "starting_structure": "a calculated one from the Materials Project"}, "values": {"magnetic_order": "ferromagnetic", "kind_of_order_is_decided_in_this_method": false, "net_moment_μB_per_formula_unit": 6.0, "magnetisation_T": 0.45, "site_moments_μB": {"Eu": 5.92}, "with_spin_orbit": {"sizes_of_spin_moments_μB": {"Eu": 5.89}, "net_spin_moment_μB_per_formula_unit": 5.97}, "without_it_on_the_same_k_points": {"sizes_of_spin_moments_μB": {"Eu": 5.92}, "net_spin_moment_μB_per_formula_unit": 6.0}, "list_of_orders_from_another_structure_or_filling": [{"order": "spins opposed in half of the Eu–Eu pairs at 5.99 Å and half at 6.04 Å", "energy_meV_per_magnetic_atom": -154}, {"order": "spins opposed in all of the Eu–Eu pairs at 5.99 Å and half at 6.04 Å", "energy_meV_per_magnetic_atom": -153}, {"order": "parallel spins", "energy_meV_per_magnetic_atom": 0}, {"order": "spins opposed in none of the Eu–Eu pairs at 5.99 Å and all at 6.04 Å", "energy_meV_per_magnetic_atom": 2.6}]}, "ground_state": {"method": "r²SCAN", "program": "dft", "energy_above_hull_meV_per_atom": 0}, "notes_on_the_results": {"notes": ["Opposed spins lay about as low or lower in the rougher runs, and that order may not have been relaxed in the structure by which parallel spins then gained, so the kind of order isn't decided.", "By their coarse meshes of k-points, the list's energies can be several meV off.", "The crystal's relaxation began in space group I4/m with 10 atoms in the primitive cell, and didn't keep that symmetry.", "Its Eu has a moment of about 6 μB, which marks it as trivalent, or nearly so. The real trivalent ion has no moment in its ground state, since its orbital moment, which is left out here, cancels its spin. r²SCAN also puts its one empty majority-spin 4f level at or just above the Fermi level, which closes any real gap or makes it far too narrow.", "This is the lowest state found from six collinear starts. The list's distances and energies, per Eu, are from rougher runs with fewer k-points, on the structure to which parallel spins first relaxed. With the two compared states relaxed and with the full k-points, the best other state lies 1.3 meV per Eu higher. In the list, the states at 0 and +2.6 are metals.", "Parallel spins gain 167 meV per Eu on leaving the crystal's symmetry, under which the electrons share a degenerate level's orbitals equally. That comes from filling some of those orbitals rather than others, together with the distortion, and mostly from the filling if the atoms hardly move.", "Spin–orbit coupling, which the search of orders leaves out, splits an f shell's levels by itself, so the real crystal may gain nothing by distorting.", "The list is from before parallel spins gained 167 meV per Eu, so its differences hold much of that gain, and aren't couplings of the spins."]}}